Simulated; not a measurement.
{"formula": "C13H13NO5", "space_group": "Pc", "property": "relaxed structure and formation energy", "method": {"name": "r²SCAN+rVV10", "program": "dft", "known_error": "On molecular and organic crystals with hydrogen in our tests, none with a Hubbard U, it put 14 formation energies 0.1 eV per atom below their measured enthalpies, and made volumes 5% too small, on average. Its competing phases and elements may have used any of our builds. Put on one zero, their energies agreed within 0.13 meV per atom in nine of ten, but about one magnetic run in fifty ended in another state."}, "notes": ["The hull is built from a list of measured and predicted phases of these elements, in the same method. Most of those were relaxed by a learned potential and then loosely by DFT, which in a few left the potential's cell as it was.", "The formation energy leaves out zero-point energy, which matters with so much hydrogen.", "The cohesive energy is relative to free atoms, and not to free molecules.", "An organic compound can lie far above the hull and still keep, since its bonds change only over high barriers.", "The groups are judged by their atoms' distances, and leave out bonds to metals.", "A label such as C1 counts that element's sites, in the structure's order.", "The formation energy is relative to graphite, H₂ molecules, O₂ molecules and N₂ molecules.", "Our list of phases has no other structure of this formula, so none was compared.", "In a crystal of molecules, the gap in r²SCAN+rVV10 was typically 35 to 45% narrower than by G₀W₀ in our tests."], "caution": "Some of these results are doubtful; see the notes after them.", "structure": {"cell": {"a": 10.036, "b": 7.665, "c": 7.868, "beta": 104.34}, "sites": [["C", "2a", 0, 0.0514, 0], ["C", "2a", 0.0387, 0.1237, 0.4817], ["C", "2a", 0.0584, 0.3527, 0.0849], ["C", "2a", 0.1022, 0.1801, 0.0671], ["C", "2a", 0.1753, 0.1682, 0.5296], ["C", "2a", 0.2413, 0.1296, 0.1166], ["C", "2a", 0.2763, 0.0413, 0.598], ["C", "2a", 0.5934, 0.2204, 0.0246], ["C", "2a", 0.6183, 0.2994, 0.7221], ["C", "2a", 0.6448, 0.251, 0.2186], ["C", "2a", 0.6796, 0.3184, 0.9214], ["C", "2a", 0.8622, 0.1027, 0.9546], ["C", "2a", 0.9222, 0.3931, 1.0373], ["H", "2a", 0.1336, 0.4508, 0.1426], ["H", "2a", 0.2068, 0.3009, 0.5124], ["H", "2a", 0.3182, 0.2269, 0.1711], ["H", "2a", 0.3833, 0.0805, 0.6361], ["H", "2a", 0.3897, 0.4564, 0.7862], ["H", "2a", 0.3924, 0.4446, 0.4557], ["H", "2a", 0.487, 0.2662, 0.9827], ["H", "2a", 0.5904, 0.0801, 1], ["H", "2a", 0.6125, 0.199, 0.4446], ["H", "2a", 0.6776, 0.4567, 0.9517], ["H", "2a", 0.7802, 0.0109, 0.9051], ["H", "2a", 0.8812, 0.5215, 1.0488], ["H", "2a", 0.9595, 0.2187, 0.4274], ["O", "2a", 0.33, 0.5058, 0.3599], ["O", "2a", 0.5061, 0.3753, 0.6641], ["O", "2a", 0.5695, 0.1744, 0.3122], ["O", "2a", 0.683, 0.2101, 0.635], ["O", "2a", 0.7478, 0.3363, 0.2828], ["N", "2a", 0.8259, 0.2672, 0.9725]], "relaxed_in": "r²SCAN+rVV10", "before_relaxation": {"source": "a measured one from the Crystallography Open Database", "space_group": "Pc", "cell": {"a": 10.103, "b": 8.071, "c": 7.891, "beta": 104.28}, "sites": [["C", "2a", 0, 0.04, 0], ["C", "2a", 0.0333, 0.1273, 0.5069], ["C", "2a", 0.0666, 0.325, 0.0153], ["C", "2a", 0.1056, 0.1561, 0.0307], ["C", "2a", 0.1682, 0.1735, 0.5513], ["C", "2a", 0.2427, 0.1063, 0.0783], ["C", "2a", 0.2699, 0.0583, 0.5871], ["C", "2a", 0.6038, 0.2251, 0.0095], ["C", "2a", 0.6267, 0.2933, 0.7012], ["C", "2a", 0.6579, 0.2514, 0.1998], ["C", "2a", 0.6909, 0.3088, 0.8992], ["C", "2a", 0.8666, 0.0934, 0.9581], ["C", "2a", 0.9364, 0.3692, 0.9738], ["H", "2a", 0.1338, 0.4064, 0.0336], ["H", "2a", 0.1905, 0.2855, 0.5576], ["H", "2a", 0.3129, 0.1839, 0.1031], ["H", "2a", 0.3604, 0.0935, 0.6183], ["H", "2a", 0.3734, 0.486, 0.7503], ["H", "2a", 0.3934, 0.428, 0.4073], ["H", "2a", 0.5115, 0.2684, 0.9746], ["H", "2a", 0.5995, 0.1071, 0.9856], ["H", "2a", 0.6145, 0.1955, 0.3963], ["H", "2a", 0.6923, 0.4273, 0.9267], ["H", "2a", 0.7968, 0.0153, 0.9391], ["H", "2a", 0.914, 0.4812, 0.965], ["H", "2a", 0.9649, 0.2072, 0.4814], ["O", "2a", 0.337, 0.4884, 0.334], ["O", "2a", 0.5181, 0.3672, 0.6455], ["O", "2a", 0.5816, 0.1788, 0.2919], ["O", "2a", 0.6865, 0.2025, 0.6153], ["O", "2a", 0.7584, 0.3301, 0.2619], ["N", "2a", 0.8342, 0.2538, 0.944]]}}, "values": {"formation_energy_eV_per_atom": -0.375, "energy_above_hull_meV_per_atom": 173, "cohesive_energy_eV_per_atom": 5.05, "band_gap_eV": 2.96, "gap_is_direct": false, "least_direct_gap_eV": 2.99, "density_g_per_cm3": 1.49, "volume_Å3_per_atom": 9.16, "magnetic_order": "none", "covalent_groups_of_non_metals_per_formula_unit": {"C13H11NO4": 1, "H2O": 1}, "dimensions_of_bonding": 0, "is_polar": true, "nearest_neighbours_Å": {"H–O": 0.97, "C–H": 1.08, "C–O": 1.22, "C–N": 1.33, "C–C": 1.36}, "neighbours": {"C1 and C4": "3 C at 1.40 to 1.43 Å", "C2, C3, C5, C6 and C7": "1 H at 1.08 Å and 2 C at 1.36 to 1.42 Å (C–C–C 119 to 121°)", "C8": "2 H at 1.09 Å (106° apart) and 2 C at 1.50 and 1.52 Å (C–C–C 112°)", "C9 and C10": "2 O at 1.22 to 1.32 Å (123 to 127° apart) and 1 C at 1.50 to 1.54 Å", "C11": "1 H at 1.09 Å, 1 N at 1.48 Å and 2 C at 1.52 and 1.54 Å", "C12 and C13": "1 H at 1.08 Å, 1 N at 1.33 to 1.37 Å and 1 C at 1.36 to 1.40 Å (N–C–C 121°)", "H1, H2, H3, H4, H7, H8, H10, H11, H12 and H13": "1 C at 1.08 to 1.09 Å", "H5 and H6": "1 O at 0.97 to 0.98 Å, facing 1 O at 1.80 to 1.83 Å (O–H···O 167 to 175°)", "H9": "1 O at 1.04 Å, facing 1 O at 1.49 Å (O–H···O 172°)", "O1": "2 H at 0.97 and 0.98 Å (103° apart)", "O2, O4 and O5": "1 C at 1.22 to 1.26 Å", "O3": "1 H at 1.04 Å and 1 C at 1.32 Å", "N": "3 C (1 at 1.33, 1 at 1.37 and 1 at 1.48 Å)"}, "lowest_mixture_of_other_formulas": [{"formula": "C", "share_of_atoms": 0.406}, {"formula": "H2O", "space_group": "R-3", "share_of_atoms": 0.375, "formation_energy_eV_per_atom": -1.067, "structure_is_from": "the Materials Project"}, {"formula": "NH3·H2O", "space_group": "Pbca", "share_of_atoms": 0.219, "formation_energy_eV_per_atom": -0.675}], "energy_above_that_mixture_meV_per_atom": 173}, "measured": ["The calculation began from the structure of COD 2226175 (Acta Crystallographica E, 2010, doi:10.1107/S1600536810018428)."], "notes_on_the_results": {"notes": ["DFT reaches this structure both by itself and after a learned potential has taken the relaxation's first steps. No distortion of lower symmetry was looked for, except any that an order of spins or orbitals brings, so the crystal may be unstable against one.", "The crystal's relaxation moved far from the starting structure.", "Its volume ends 6% smaller than in the measured structure from which it began. The calculation leaves out thermal and zero-point expansion.", "The strongest bonds, judged by their lengths, form separate C₁₃H₁₁O₄N and H₂O groups, and the shortest contact between those is H–O at 1.49 Å. That joins two of one kind of part, and not parts of different kinds. Between atoms other than H it is O–O at 2.53 Å.", "No moments survive from a start with parallel spins.", "The band gap is indirect, from the zone-boundary point k = (0, 0.5, 0) to Γ. The least direct gap lies at a point near k = (0, 0.1, 0). Here k is in the reciprocal axes of the conventional cell."]}, "run_times": {"relaxation_and_ground_state": ["The learned potential PET-MAD, first guess at the structure, which DFT may not use (64 atoms): 42 s on 4 vCPUs (Intel Xeon).", "r²SCAN+rVV10 single point, 2 runs (64 atoms, spin-polarised): 17 s (16 k-points) and 19 s (18 k-points) on 16 vCPUs (AMD EPYC).", "r²SCAN+rVV10 relaxation, 7 runs (64 atoms): from 11 s (12 k-points, 2 steps) to 61 s (3×3×3 k-mesh, 15 steps) on 16 vCPUs, summing to 3.2 min.", "r²SCAN+rVV10 single point with band energies, 3 runs (64 atoms, 18 k-points): from 14 s (bands at 19 k-points) to 43 s (bands at 69 k-points) on 16 vCPUs (AMD EPYC), summing to 71 s.", "Together these used 83 vCPU-minutes."]}}